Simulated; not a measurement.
{"formula": "Gd0.375Y0.625TaO4", "space_group": "C2/c", "property": "random alloy", "of": {"alloy": "Gd1-xYxTaO4", "x": 0.625}, "method": {"name": "r²SCAN on a special quasirandom cell of 96 atoms, at 0 K and without the entropy of mixing; the gap is HSE06's without spin–orbit coupling, from that cell's highest filled level to its lowest empty one", "program": "The DFT code, and icet 4.0 for the arrangement"}, "notes": ["The gap is that of one small arrangement, whose outermost levels may lie on a few atoms, so it can differ in a larger cell.", "In our tests two codes' mixing energies differed by up to 1.3 meV per atom, which here would be 0.03 eV in the interaction parameter.", "r²SCAN can choose the wrong magnetic order for an end member, or give one to a crystal that really has none.", "The distances are means over each shared site's 8 nearest atoms.", "Our list of phases has no other structure of this formula, so none was compared."], "values": {"band_gap_eV": 5.74, "mixing_energy_meV_per_atom": 0.7, "interaction_parameter_eV_per_shared_site": 0.017, "formation_energy_eV_per_atom": -3.539, "net_spin_moment_μB_per_atom": 0.0, "mean_sizes_of_spin_moments_in_atomic_spheres_μB": {"Gd": 6.87}, "density_g_per_cm3": 8.02, "volume_Å3_per_atom": 12.4, "volume_above_vegards_law_percent": 0.0, "mean_nearest_neighbour_distances_Å": {"Gd–O": 2.39, "Y–O": 2.37}}, "structure": {"cell": {"a": 7.013, "b": 11.014, "c": 5.07, "beta": 130.53}, "sites": [[{"Gd": 0.375, "Y": 0.625}, "4e", 0, 0.1316, 0.25], ["Ta", "4e", 0, 0.6013, 0.25], ["O", "8f", 0.1564, 0.2908, 0.6607], ["O", "8f", 0.2413, 0.4685, 0.2102]], "relaxed_in": "r²SCAN", "starting_structure": "one between the relaxed GdTaO4 and YTaO4, both begun in the structure of GdTaO4, which is a calculated one from the Materials Project"}, "ground_state": {"method": "r²SCAN", "program": "dft", "energy_above_hull_meV_per_atom": 5}, "notes_on_the_results": {"notes": ["Among measured and predicted phases the hull is of YTaO4 (P2/c) and GdTaO4 (P2/c), and lies 4 meV per atom below the end members in this structure, from which the mixing energy is taken.", "The cell's spins were started in the antiferromagnetic order that was found for GdTaO4. No other start was tried, so a lower state may exist, and a real alloy's spins may be disordered. The mixing energy is taken from each end member's own lowest state, which for YTaO4 has no moments.", "The search for the arrangement kept half of the Y atoms on the sites of each direction of spin, as a random alloy has them on average. The cell is partly ordered, since its pairs' correlations miss a random alloy's by up to 0.56, so its mixing energy may differ from a random alloy's.", "The structure is the supercell's average, in GdTaO4's symmetry, and the atoms lie up to 0.03 Å from its sites. A learned potential took the relaxation's first steps, and DFT finished it.", "The formation energy is relative to ferromagnetic hcp Gd, hcp Y (ferromagnetic in r²SCAN, unlike the real metal; the moments lower it by about 40 meV per atom), bcc Ta and O₂ molecules."], "on_the_method": {"known_error": "In our tests on 35 oxides of early transition metals to which it gave over 4 eV, HSE06's gap was always wider than the measured one, mostly an edge of absorption, by 1.0 eV on average."}}, "run_times": {"this_property": ["r²SCAN single point, 10 runs: from 6 s (12 atoms, 60 k-points, spin-polarised) to 31 s (12 atoms, 288 k-points, spin-polarised) on 4 vCPUs (AMD EPYC), summing to 2.5 min.", "r²SCAN single point, 8 runs (spin-polarised): from 7 s (24 atoms, 30 k-points, light settings) to 7.3 min (96 atoms, 48 k-points) on 16 vCPUs, summing to 8.2 min.", "r²SCAN relaxation, 2 runs (12 atoms, 6 steps): 13 s (75 k-points) and 34 s (60 k-points, spin-polarised) on 4 vCPUs.", "r²SCAN relaxation (96 atoms, 8 k-points, spin-polarised, 5 steps): 1.7 min on 16 vCPUs (Intel Xeon).", "r²SCAN single point with band energies, 6 runs (12 atoms): from 8 s (75 k-points, bands at 27 k-points) to 1.9 min (288 k-points, bands at 27 k-points, spin-polarised) on 4 vCPUs, summing to 4.0 min.", "r²SCAN single point with band energies, 3 runs: from 10 s (12 atoms, 75 k-points, bands at 110 k-points) to 18 min (96 atoms, 48 k-points, bands at 22 k-points, spin-polarised) on 16 vCPUs, summing to 31 min.", "r²SCAN+SOC single point with band energies (12 atoms, 45 k-points, bands at 13 k-points): 3.8 min on 4 vCPUs (Intel Xeon 6975P-C).", "The learned potential PET-MAD, first guess at the structure, which DFT may not use (12 atoms): 16 s on 4 vCPUs (Intel Xeon).", "The learned potential PET-OMat, relaxations of the shaken end members, with the choice of their supercell (96 atoms): 29 s on 4 vCPUs (Intel Xeon).", "icet and the learned potential PET-OMat, search for a special quasirandom structure, and its relaxation to start DFT from, 2 runs (96 atoms): 27 to 30 s each on 4 vCPUs.", "HSE06 single point with band energies (96 atoms, 4 k-points, bands at 1 k-point, spin-polarised): 5.0 min on 32 vCPUs (Intel Xeon).", "Together these used 14 vCPU-hours.", "Of these, the runs added for a random alloy's supercell (methods run: r²SCAN, a learned potential, HSE06) used 14 vCPU-hours.", "A calculation may also rest on runs that weren't added for it.", "Its runs, timed or not, include those on its pure end members."]}}